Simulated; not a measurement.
{"formula": "Mn2RuIr9", "space_group": "P4/mmm", "property": "magnetic moments under pressure", "method": {"name": "r²SCAN, from cells of slightly less and more volume with the shape and atoms relaxed, at 0 K", "program": "dft", "known_error": "In our tests of r²SCAN on three strongly magnetic metals, the net moment's fall with pressure was within 12% of the measured one in two of them, but three times too small in YFe₂, and in 29 crystals whose d ln m/d ln V was 1 or more, another meta-GGA found no magnetic order in half, and typically differed by a factor of two in the rest."}, "notes": ["The values leave out spin–orbit coupling.", "The remaining notes are on the crystal's structure and ground state.", "r²SCAN can give a metal moments that are too large, or that the real one lacks, and can choose the wrong order."], "structure": {"cell": {"a": 3.819, "c": 11.497}, "sites": [["Mn", "2g", 0, 0, 0.3354], ["Ru", "1a", 0, 0, 0], ["Ir", "1c", 0.5, 0.5, 0], ["Ir", "2e", 0, 0.5, 0.5], ["Ir", "2h", 0.5, 0.5, 0.333], ["Ir", "4i", 0, 0.5, 0.165]], "relaxed_in": "r²SCAN", "starting_structure": "a calculated one from the Alexandria database"}, "values": {"log_moment_slope_with_log_volume": 1.09, "hydrostatic_bulk_modulus_GPa": 310}, "ground_state": {"method": "r²SCAN", "program": "dft", "energy_above_hull_meV_per_atom": 4, "magnetic_order": "antiferromagnetic"}, "notes_on_the_results": {"notes": ["With 2% less and more volume (steps of 0.02 in ln V), and the shape and atoms relaxed, in the same magnetic order, the pressure changes by +6.51 and −5.88 GPa, which is a bulk modulus of 310 GPa. Each 1% of volume changes a by 0.33% and c by 0.35%.", "The integral of the spin density's size, which is 0.72 μB per atom, changes by −2.25% when squeezed and by +2.13% when stretched, so d ln m/d ln V is 1.09."]}, "run_times": {"this_property": ["r²SCAN relaxation in a fixed cell, 5 runs (12 atoms, 486 k-points, spin-polarised): from 40 s (1 step) to 2.3 min (3 steps) on 16 vCPUs (Intel Xeon), summing to 7.1 min."]}}